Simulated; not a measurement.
{"formula": "AsP2BrO8", "space_group": "C2/m", "property": "refractive index and optical absorption", "method": {"name": "r²SCAN by independent particles, moved to HSE06's gap, without excitons, local fields, phonons or spin–orbit coupling", "program": "dft", "known_error": "In our tests on 54 crystals with direct gaps over 1.2 eV, it missed the refractive index measured below the gap by 3% on average, while Abbe numbers were about a quarter too high, and absorption near the edge was often only half the measured."}, "notes": ["The onsets share the error of HSE06's gap. In our tests on 150 semiconductors to which it gave 1 to 4 eV, HSE06 missed the measured gap by 0.3 eV on average, and was up to about 1 eV too narrow in ionic ones.", "Coordinates of k are in the reciprocal axes of the conventional cell.", "The remaining notes are on the crystal's structure and ground state.", "The gap in r²SCAN is typically 20 to 30% too narrow, by our tests."], "values": {"refractive_index_at_long_wavelengths": 1.71, "electronic_permittivity": 2.91, "refractive_index_at_589_nm": 1.73, "refractive_index_at_589_nm_by_polarisation": {"at 36° from c": 1.64, "along b": 1.64, "at 47° from a": 1.9}, "birefringence_at_long_wavelengths": 0.236, "birefringence_at_589_nm": 0.262, "abbe_number": 35, "onset_of_direct_absorption_at_1_per_μm_eV": 3.57, "onset_above_band_gap_eV": 0.55, "onset_of_direct_absorption_at_10_per_μm_eV": 5.43, "direct_absorption_at_589_nm_per_μm": 0, "efficiency_of_an_ideal_solar_cell_0.5_μm_thick_by_direct_absorption_percent": 1.3}, "structure": {"cell": {"a": 7.949, "b": 4.999, "c": 8.617, "beta": 100.93}, "sites": [["As", "2a", 0, 0, 0], ["P", "4i", 0.3173, 0, 0.8219], ["Br", "2c", 0, 0, 0.5], ["O", "4i", 0.2127, 0, 0.9556], ["O", "4i", 0.227, 0, 0.6544], ["O", "8j", 0.0626, 0.2512, 0.1516]], "relaxed_in": "r²SCAN", "starting_structure": "a calculated one from the Alexandria database"}, "ground_state": {"method": "r²SCAN", "program": "dft", "energy_above_hull_meV_per_atom": 57, "magnetic_order": "none"}, "notes_on_the_results": {"notes": ["Every transition is moved up by 1.08 eV, which makes the least direct gap 3.02 eV, as in HSE06. That is also its band gap.", "The transition across r²SCAN's least direct gap, at the zone-boundary point k = (1, 0, −0.5), is forbidden or nearly so: its Kane energy 2|p|²/m is under 0.01 eV. The first transition at that point whose mean Kane energy is 1 eV or more lies 2.09 eV higher.", "Direct absorption that is under 1 per μm, but can still matter in a thick piece, begins at the least direct gap of 3.02 eV.", "The polarisations' onsets lie close together: their spread, from where one reaches 1 per μm to where all do, is 0.06 eV.", "Up to 10 eV, the mean ε₂, smoothed by 0.1 eV, has peaks of 2.0 at 6.9 eV and 1.9 at 8.6 eV.", "Sunlight (AM1.5G) offers 1.8 mA/cm² above the band gap of 3.02 eV, of which a film 500 nm thick on a mirror, with no reflection at its front, absorbs 0.5. With only the radiative loss of a perfect absorber with that gap, a film's efficiency would be 1.3%."]}, "run_times": {"this_property": ["HSE06 single point with band energies (12 atoms, 64 k-points, bands at 3 k-points): 13 s on 16 vCPUs (Intel Xeon).", "r²SCAN single point with independent-particle optics (12 atoms, 108 k-points, 77 bands, k·p interpolation between the k-points): 48 s on 4 vCPUs (Intel Xeon).", "r²SCAN single point with independent-particle optics (12 atoms, 108 k-points, 1 k-point for the optics, 18 empty bands): 21 s on 4 vCPUs (Intel Xeon).", "Together these used 8.1 vCPU-minutes."]}}